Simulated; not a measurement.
{"formula": "Mg2GeS4", "space_group": "Pnma", "property": "elastic stiffness", "method": {"name": "r²SCAN, from the stresses under strains of about 1% with the atoms relaxed, at 0 K", "program": "dft", "known_error": "In our tests of r²SCAN on semiconductors and insulators without moments, the bulk modulus was typically 6% from the measured one (167 crystals), and the shear modulus 4%, mostly too high (57)."}, "notes": ["The constants are the independent ones, in Voigt's notation, with x along a and y in the plane of a and b.", "The first three moduli are a polycrystal's, as Hill's means of Reuss's and Voigt's bounds, and they give the sound speeds and the Debye temperature. The hydrostatic bulk modulus is a single crystal's, in the limit of zero pressure. The minimum conductivity is Cahill's estimate of what vibrations alone would carry in the same solid fully disordered, at high temperature, and isn't the crystal's.", "An elastically stable crystal can still have unstable vibrations.", "The remaining notes are on the crystal's structure and ground state.", "The gap in r²SCAN is typically 20 to 30% too narrow, by our tests."], "values": {"bulk_modulus_GPa": 58.0, "shear_modulus_GPa": 32.1, "young_modulus_GPa": 81.2, "poisson_ratio": 0.27, "elastically_stable": true, "elastic_constants_GPa": {"C11": 92.4, "C12": 37.7, "C13": 31.7, "C22": 92.2, "C23": 30.9, "C33": 144, "C44": 30.7, "C55": 28.7, "C66": 28.8}, "density_g_per_cm3": 2.87, "hydrostatic_bulk_modulus_GPa": 57.3, "bulk_modulus_bounds_GPa": [57.3, 58.8], "shear_modulus_bounds_GPa": [31.3, 32.9], "universal_anisotropy_index": 0.28, "bulk_over_shear_modulus": 1.81, "young_moduli_along_x_y_z_GPa": [74.3, 74.4, 129], "linear_compressibilities_along_x_y_z_per_TPa": [6.68, 6.77, 4.02], "longitudinal_sound_speed_km_per_s": 5.92, "transverse_sound_speed_km_per_s": 3.34, "mean_sound_speed_km_per_s": 3.72, "debye_temperature_K": 404, "minimum_lattice_thermal_conductivity_W_per_m_K": 0.93}, "structure": {"cell": {"a": 12.83, "b": 7.463, "c": 6.024}, "sites": [["Mg", "4a", 0, 0, 0], ["Mg", "4c", 0.2307, 0.25, 0.4957], ["Ge", "4c", 0.4107, 0.25, 0.913], ["S", "4c", 0.0685, 0.25, 0.744], ["S", "4c", 0.4075, 0.25, 0.2763], ["S", "8d", 0.167, 0.5179, 0.2492]], "relaxed_in": "r²SCAN", "starting_structure": "a calculated one from the Materials Project"}, "ground_state": {"method": "r²SCAN", "program": "dft", "energy_above_hull_meV_per_atom": 0, "magnetic_order": "none"}, "run_times": {"this_property": ["r²SCAN relaxation in a fixed cell for the elastic constants, 7 runs (28 atoms, 36 k-points): from 19 s (3 steps) to 30 s (5 steps) on 16 vCPUs (AMD EPYC), summing to 2.8 min."]}}